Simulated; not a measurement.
{"material": "amorphous Si₂N₂O", "defect": "C in place of N", "method": "These results are calculated by density functional theory, in the hybrid HSE06 unless a key names another functional. The film is modelled by 6 periodic cells, with no surface, which were chosen from 32 for a low energy, a wide gap and few dangling bonds. First the learned potential PET-MAD-S 1.6 quenched 1 from the melt at about 60 K/ps, with springs to keep hot anions from pairing; learned NEP potentials quenched 5 from the melt at about 4 K/ps and a chosen density, with springs against gas molecules, and the learned PET-MAD-S 1.6 annealed those. r²SCAN then aged each by keeping whichever of over 100 local disturbances lowered it, and r²SCAN+rVV10 relaxed it to zero stress. Plain r²SCAN then relaxed its atoms once more. Each site is a random N atom of a cell. The film only relaxes about the defect, and isn't melted or annealed with it, so an impurity that was there during growth may be bonded otherwise. Our plane-wave PAW DFT code relaxed each charge at fixed volume and spin, first in r²SCAN (500 eV) from distorted starts and from the neighbouring charges' structures, and then in HSE06 (450 eV) from the best of those, at the k-point (¼, ¼, ¼), with Γ too for the band edges. Spin–orbit coupling and zero-point motion are left out. Charged cells have Kumagai and Oba's correction, and vertical levels that of Gake et al., both in our own code, with the film's dielectric constants from perturbation theory in r²SCAN, at Γ in one to three of its cells.", "known_error": "In our tests, mostly on vacancies, H and main-group guests in oxides and nitrides, a site's thermodynamic level in HSE06 moved by 0.05 eV in VASP at the same structures (root mean square), by 0.2 in a cell four times as large, and by 0.2 with 60% more starts, which moved a mean of six sites by 0.1. Most hardly moved, and a few by 1 eV or more. Those starts moved HSE06's vertical levels by 0.4 eV, and formation energies in both HSE06 and r²SCAN by 0.2, apart from two sites in Si₃N₄. Where we compared them, HSE06's gaps of such cells lay from about 1.5 eV under measured ones (SiO₂ and AlN) to about 1 over (Nb₂O₅), so whether a level near an edge is in a real film's gap isn't settled.", "check_against_measurements": "We found no measured level of an identified defect in an amorphous nitride. In HSE06, eleven vertical levels in amorphous oxides were 0.9 eV from measured absorption, photoemission and detrapping energies (root mean square), which misses our bar of 0.6, though an absorption also has the attraction that these leave out. The error in a change was 1.2 eV, against 2.1 for predicting none. HSE06's thermodynamic levels in two silicate glasses failed against redox potentials in melts: under 80% of pairs were in order, and changes were worse than predicting none. A melt compensates each charge and these cells don't, and the errors follow the defect's charge, by about 1 eV for each unit.", "warnings": ["Some of these results are doubtful; see the notes after them."], "definitions": "A level is the Fermi level at which two relaxed charges are equal in energy, whatever barrier lies between them. A vertical level keeps the atoms of its first charge, and has no attraction between electron and hole. Each method's edges are its own highest filled and lowest empty levels of the same cell with nothing added. They can be tail states, and they and the film's own traps can lie on the miscoordinated atoms that a fast quench leaves. U is the level at which a charge gains an electron less that at which it loses one. It is given only at sites where every carrier is on or beside the defect, so its mean needn't be the difference of the mean levels. A carrier counts as spread if under about half of it lies in a sphere of 15 atoms' volume. So small a cell can't hold a shallow, hydrogen-like state. A state with no unpaired electron is spin-restricted. Each method has its own state of each charge, which is the lowest that it found, except that one with a spread carrier has to be 0.7 eV lower to count, and one with a carrier trapped elsewhere 0.5 eV. Charges that weren't tried can be lower, as the film itself can trap further carriers. A bond is any contact within 0.45 Å of the covalent radii's sum that no third atom bridges at over 80°. Formation energies have the Fermi level at the method's own valence edge, and exchange atoms with graphite and N₂ molecules. They leave out what the glass itself gained, where undoing the defect shows a gain. An atom's spin or share is that in its Voronoi cell.", "charges_tried": ["+2", "+1", "0", "−1"], "site": "4 of 6", "place_angstrom": [2.09, 1.67, 8.58], "bonds_of_the_N_that_was_there_in_r2scan": "Si at 1.73, Si at 1.77, Si at 1.78 Å", "the_host_cells_atoms_by_number_of_bonds_in_r2scan": {"N": {"2": 1, "3": 42, "4": 1}, "O": {"2": 21, "3": 1}, "Si": {"4": 43, "5": 1}}, "structure_before_relaxing_made_from_the_r2scan_host": {"lattice_angstrom": [[10.914, -0.054, 0.13], [-0.053, 10.966, 0.241], [0.13, 0.241, 10.804]], "positions_angstrom": {"N1": [7.07, 7.89, 7.65], "N2": [8.35, 8.56, 3.06], "N3": [9.15, 5.31, 3.82], "N4": [4.66, 2.95, 1.29], "N5": [0.16, 7.31, 9.92], "N6": [0.18, 7.77, 3.77], "N7": [9.4, 1.36, 2.13], "N8": [4.72, 7.59, 9.45], "N9": [7.15, 4.11, 5.3], "N10": [1.96, 6.48, 0.44], "N11": [10.13, 6.5, 1.86], "N12": [2.48, 6.41, 8.42], "N13": [0.32, 10.53, 9.38], "N14": [7.04, 9.57, 5.29], "N15": [10.69, 0.41, 7.08], "N16": [4.58, 2.88, 9.33], "N17": [0.65, 8.8, 1.21], "N18": [1.11, 5.06, 3.79], "N19": [4.57, 0.67, 7.57], "N20": [6.7, 1.43, 5.86], "N21": [6.26, 9.37, 9.93], "N22": [10.74, 10.15, 3.73], "N23": [9.74, 8.45, 8.15], "N24": [2.72, 9.41, 2.91], "N25": [6.81, 4.29, 10.28], "N26": [9.08, 0.67, 4.9], "N27": [0.22, 2.04, 4.36], "N28": [8.83, 8.58, 10.92], "N29": [4.14, 2.86, 6.56], "N30": [4.63, 4.91, 4.65], "N31": [6.81, 4.12, 2.55], "N32": [9.22, 5.74, 6.67], "N33": [9.28, 2.9, 6.58], "N34": [4.42, 7.42, 1.33], "N35": [1.86, 0.17, 0.3], "N36": [9.03, 4.03, 0.93], "N37": [4.16, 11.0, 5.42], "N38": [3.83, 0.69, 2.48], "N39": [4.1, 5.25, 10.42], "N40": [7.07, 0.14, 3.15], "N41": [5.15, 9.08, 3.41], "N42": [2.75, 3.19, 3.56], "N43": [4.99, 5.14, 7.8], "O44": [4.12, 9.87, 0.55], "O45": [9.26, 8.27, 5.68], "O46": [2.71, 5.19, 6.16], "O47": [7.08, 1.91, 0.96], "O48": [8.5, 10.62, 9.13], "O49": [2.2, 10.32, 7.25], "O50": [0.53, 4.55, 7.42], "O51": [0.39, 3.21, 2.02], "O52": [0.66, 7.03, 6.59], "O53": [3.16, 6.91, 3.8], "O54": [2.4, 3.08, 10.89], "O55": [7.64, 10.5, 0.95], "O56": [7.62, 6.35, 1.67], "O57": [9.33, 3.99, 8.99], "O58": [6.92, 3.19, 7.84], "O59": [5.27, 2.46, 3.88], "O60": [7.24, 6.82, 5.12], "O61": [8.61, 6.26, 9.69], "O62": [4.64, 9.01, 7.33], "O63": [10.91, 2.27, 10.65], "O64": [2.31, 8.95, 9.78], "O65": [3.49, 5.1, 2.18], "Si66": [10.14, 1.57, 5.9], "Si67": [4.92, 8.69, 10.79], "Si68": [10.18, 0.81, 3.57], "Si69": [3.12, 10.66, 1.51], "Si70": [9.83, 4.28, 7.47], "Si71": [10.1, 2.67, 1.21], "Si72": [4.06, 10.4, 3.85], "Si73": [8.49, 4.71, 10.17], "Si74": [4.24, 4.56, 6.29], "Si75": [7.34, 8.14, 6.09], "Si76": [5.95, 3.99, 4.05], "Si77": [0.45, 7.12, 0.78], "Si78": [3.76, 2.05, 8.1], "Si79": [3.02, 5.13, 3.75], "Si80": [7.46, 0.29, 4.84], "Si81": [9.49, 7.61, 9.65], "Si82": [1.08, 3.31, 3.5], "Si83": [1.27, 9.93, 10.63], "Si84": [4.96, 1.43, 6.0], "Si85": [6.85, 9.4, 3.58], "Si86": [3.91, 3.59, 10.72], "Si87": [3.82, 10.33, 7.02], "Si88": [7.53, 2.85, 6.39], "Si89": [4.01, 2.37, 2.79], "Si90": [1.83, 7.37, 9.63], "Si91": [4.12, 6.09, 8.93], "Si92": [8.19, 5.49, 5.26], "Si93": [9.91, 10.19, 8.44], "Si94": [7.82, 0.76, 1.75], "Si95": [9.74, 8.76, 4.12], "Si96": [0.96, 9.08, 2.88], "Si97": [5.79, 8.5, 8.45], "Si98": [8.3, 4.97, 2.28], "Si99": [8.69, 7.56, 1.66], "Si100": [5.88, 3.93, 8.82], "Si101": [3.5, 6.02, 0.91], "Si102": [1.57, 5.78, 7.13], "Si103": [6.31, 3.32, 1.07], "Si104": [1.55, 1.88, 10.25], "Si105": [3.93, 7.98, 2.88], "Si106": [10.0, 7.32, 6.88], "Si107": [7.79, 9.88, 10.4], "Si108": [1.26, 0.34, 7.84], "Si109": [10.73, 6.05, 3.49], "C110": [2.09, 1.67, 8.58]}}, "gap_in_hse06_ev": 4.78, "gap_in_r2scan_ev": 3.81, "levels": [{"charges": "+2/+1", "above_valence_edge_in_hse06_ev": -0.17, "below_conduction_edge_in_hse06_ev": 4.95, "above_valence_edge_in_r2scan_ev": -0.76, "notes_on_hse06": ["Here it lies below the valence edge, so charge +2 is at best metastable."]}, {"charges": "+1/0", "above_valence_edge_in_hse06_ev": 0.6, "below_conduction_edge_in_hse06_ev": 4.18, "above_valence_edge_in_r2scan_ev": -0.14}, {"charges": "0/−1", "above_valence_edge_in_hse06_ev": 1.69, "below_conduction_edge_in_hse06_ev": 3.09, "above_valence_edge_in_r2scan_ev": 1.09}], "vertical_levels": [{"from_charge": "+2", "to_charge": "+1", "above_valence_edge_in_hse06_ev": 1.0, "below_conduction_edge_in_hse06_ev": 3.78}, {"from_charge": "0", "to_charge": "−1", "above_valence_edge_in_hse06_ev": 2.58, "below_conduction_edge_in_hse06_ev": 2.2}, {"from_charge": "−1", "to_charge": "0", "above_valence_edge_in_hse06_ev": 0.81, "below_conduction_edge_in_hse06_ev": 3.96}], "u_by_charge_in_hse06_ev": {"+1": 0.76, "0": 1.09}, "states_in_hse06": [{"charge": "+2", "unpaired_electrons": 1, "carriers": "on or beside the defect", "formation_energy_in_r2scan_ev": 4.33, "correction_included_in_hse06_ev": 1.03, "bonds_of_the_added_C": "N at 1.47, Si at 1.85, Si at 1.93, Si at 2.04 Å", "new_bonds_between_anions": ["N19–C110 at 1.47 Å"], "atoms_with_most_spin": [{"atom": "C110", "spin": 0.39}, {"atom": "N19", "spin": 0.34, "from_the_added_atom_angstrom": 1.5, "bonds": "C at 1.47, Si at 1.67, Si at 1.77 Å"}], "other_minima": [{"uncorrected_energy_over_this_in_hse06_ev": 0.04, "unpaired_electrons": 3, "carriers": "some trapped elsewhere in the film"}], "unpaired_electrons_tried_in_either_method": [1, 3], "starts": {"HSE06": 3, "r²SCAN": 19}, "largest_force_ev_per_angstrom": 0.051, "relaxed_positions_of_atoms_that_moved_over_0.15_angstrom": {"N15": [10.56, 0.34, 7.04], "N16": [4.71, 2.99, 9.31], "N19": [3.58, 0.7, 8.09], "N29": [4.32, 2.88, 6.48], "N37": [4.08, 11.19, 5.47], "O49": [2.06, 10.1, 7.01], "O62": [4.8, 9.5, 7.48], "Si78": [3.93, 2.34, 8.03], "Si84": [5.02, 1.71, 5.42], "Si87": [3.64, 10.47, 7.03], "Si100": [5.98, 4.07, 8.82], "Si108": [1.13, 0.11, 7.68], "C110": [2.3, 1.36, 8.4]}}, {"charge": "+1", "unpaired_electrons": 0, "carriers": "on or beside the defect", "lowest_of_the_charges_tried_at_fermi_levels": "below 0.60 eV", "formation_energy_in_r2scan_ev": 3.57, "correction_included_in_hse06_ev": 0.23, "bonds_of_the_added_C": "N at 1.69, Si at 1.82, Si at 1.82, Si at 1.94 Å", "new_bonds_between_anions": ["N19–C110 at 1.69 Å"], "other_minima": [{"uncorrected_energy_over_this_in_hse06_ev": 0.17, "unpaired_electrons": 2, "carriers": "some trapped elsewhere in the film"}], "unpaired_electrons_tried_in_either_method": [0, 2], "starts": {"HSE06": 2, "r²SCAN": 16}, "largest_force_ev_per_angstrom": 0.008, "relaxed_positions_of_atoms_that_moved_over_0.15_angstrom": {"N16": [4.67, 3.0, 9.28], "N19": [3.64, 0.63, 8.23], "N29": [4.32, 2.87, 6.49], "N37": [4.09, 11.19, 5.49], "O49": [2.05, 10.18, 7.0], "O62": [4.78, 9.46, 7.44], "Si78": [3.82, 2.28, 8.03], "Si84": [5.01, 1.71, 5.44], "Si87": [3.64, 10.52, 7.12], "Si108": [1.17, 0.23, 7.69], "C110": [2.22, 1.52, 8.42]}}, {"charge": "0", "unpaired_electrons": 1, "carriers": "on or beside the defect", "lowest_of_the_charges_tried_at_fermi_levels": "above 0.60 eV and below 1.69 eV", "formation_energy_in_r2scan_ev": 3.44, "bonds_of_the_added_C": "Si at 1.83, Si at 1.85, Si at 1.86 Å", "atoms_with_most_spin": [{"atom": "C110", "spin": 0.78}], "unpaired_electrons_tried_in_either_method": [1], "starts": {"HSE06": 1, "r²SCAN": 13}, "largest_force_ev_per_angstrom": 0.009}, {"charge": "−1", "unpaired_electrons": 0, "lowest_of_the_charges_tried_at_fermi_levels": "above 1.69 eV", "formation_energy_in_r2scan_ev": 4.52, "correction_included_in_hse06_ev": 0.28, "bonds_of_the_added_C": "Si at 1.76, Si at 1.78, Si at 1.78 Å", "unpaired_electrons_tried_in_either_method": [0], "starts": {"HSE06": 1, "r²SCAN": 7}, "largest_force_ev_per_angstrom": 0.008}], "notes_on_the_results": {"warnings": ["In Si₃N₄, in both HSE06 and r²SCAN, a longer search lowered a few sites of defects in place of N by 2 eV or more, as the network rebonded about them, so these formation energies are the least settled."]}}